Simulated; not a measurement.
{"series": "Al0.67Sc0.33N with n Ca on cation sites and n Ti on cation sites, in a cell of 48 formula units, stress-free", "what_changes": "the number n", "about": "These values are gathered from the members' own records, and the series may have further members that aren't given here. A pair of members is compared in the methods that have both. The methods disagree on it if two put it in opposite orders, each by more than any stated margin, and it's otherwise too close to tell if one is within that margin. Signs are counted likewise. A percentage is null where the mean size is within the margin. Agreement between methods doesn't show that they're right.", "quantities": [{"quantity": "the rock salt phase's energy over the wurtzite phase's, in meV per formula unit", "methods_and_checks": ["DFT, from structures that the learned potential PET-MAD proposed. Each semilocal functional has its own relaxations, and any other method is a single point on those of r²SCAN+rVV10. Rock salt's cations are always quasi-random. The nearest checks against measurements follow, for r²SCAN+rVV10. The dopant's share past which rock salt is lower than wurtzite, against where it first appears in films: 33% off on 4 values (mark 25%). This missed our marks. It's 49% against 35 to 40% in AlScN, 37% against 58% in ZnMgO, and 19% against 30% in AlCrN."], "members": [{"member": "n = 0 (Al32Sc16N48)", "r²SCAN+rVV10": 101.9, "r²SCAN": 147.4, "PBEsol": 26.4, "LDA": 3.3, "HSE06": 109.0}, {"member": "n = 1 (Al30Sc16TiCaN48)", "r²SCAN+rVV10": 102.8, "r²SCAN": 148.4, "PBEsol": 30.7, "LDA": 7.2, "HSE06": 112.9}, {"member": "n = 2 (Al28Sc16Ti2Ca2N48)", "r²SCAN+rVV10": 84.9, "r²SCAN": 130.7, "PBEsol": 17.5, "LDA": -7.6, "HSE06": 99.1}, {"member": "n = 4 (Al24Sc16Ti4Ca4N48)", "r²SCAN+rVV10": 49.2, "r²SCAN": 94.3, "PBEsol": -11.1, "LDA": -38.6, "HSE06": 71.8}], "agreement": {"margin": 2.0, "all methods": {"on_each_member's_sign": {"agree": 2, "disagree": 2}, "on_each_pair's_order": {"agree": 5, "disagree": 0, "too_close_to_tell": 1}}, "r²SCAN against r²SCAN+rVV10": {"on_each_member's_sign": {"agree": 4, "disagree": 0}, "on_each_pair's_order": {"agree": 5, "disagree": 0, "too_close_to_tell": 1}, "mean_difference": 45.5, "mean_absolute_difference_as_percent_of_the_mean_size": 53.7, "mean_absolute_difference_in_changes_between_members_as_percent_of_their_mean_size": 1.2}, "PBEsol against r²SCAN+rVV10": {"on_each_member's_sign": {"agree": 3, "disagree": 1}, "on_each_pair's_order": {"agree": 5, "disagree": 0, "too_close_to_tell": 1}, "mean_difference": -68.8, "mean_absolute_difference_as_percent_of_the_mean_size": 81.3, "mean_absolute_difference_in_changes_between_members_as_percent_of_their_mean_size": 28.3}, "LDA against r²SCAN+rVV10": {"on_each_member's_sign": {"agree": 2, "disagree": 2}, "on_each_pair's_order": {"agree": 5, "disagree": 0, "too_close_to_tell": 1}, "mean_difference": -93.6, "mean_absolute_difference_as_percent_of_the_mean_size": 110.5, "mean_absolute_difference_in_changes_between_members_as_percent_of_their_mean_size": 20.0}, "HSE06 against r²SCAN+rVV10": {"on_each_member's_sign": {"agree": 4, "disagree": 0}, "on_each_pair's_order": {"agree": 5, "disagree": 0, "too_close_to_tell": 1}, "mean_difference": 13.5, "mean_absolute_difference_as_percent_of_the_mean_size": 15.9, "mean_absolute_difference_in_changes_between_members_as_percent_of_their_mean_size": 28.5}}}, {"quantity": "the wurtzite phase's gap, in eV", "methods_and_checks": ["DFT, from structures that the learned potential PET-MAD proposed. Each semilocal functional has its own relaxations, and any other method is a single point on those of r²SCAN+rVV10. The gap counts a defect's level. The nearest checks against measurements follow. The HSE06 gap, against AlScN, AlBN, AlYN and ZnMgO films: 12% off on 13 values (mark 10%); the changes are 39% off; 7 of 8 go the right way. This missed our marks."], "members": [{"member": "n = 0 (Al32Sc16N48)", "r²SCAN+rVV10": 3.7, "r²SCAN": 3.75, "PBEsol": 3.19, "LDA": 3.14, "HSE06": 4.58}, {"member": "n = 1 (Al30Sc16TiCaN48)", "r²SCAN+rVV10": 3.3, "r²SCAN": 3.31, "PBEsol": 2.94, "LDA": 2.91, "HSE06": 4.28}, {"member": "n = 2 (Al28Sc16Ti2Ca2N48)", "r²SCAN+rVV10": 2.8, "r²SCAN": 2.8, "PBEsol": 2.49, "LDA": 2.48, "HSE06": 3.71}, {"member": "n = 4 (Al24Sc16Ti4Ca4N48)", "r²SCAN+rVV10": 1.92, "r²SCAN": 1.93, "PBEsol": 1.68, "LDA": 1.7, "HSE06": 2.78}], "agreement": {"margin": 0.03, "all methods": {"on_each_member's_sign": {"agree": 4, "disagree": 0}, "on_each_pair's_order": {"agree": 6, "disagree": 0}}, "r²SCAN against r²SCAN+rVV10": {"on_each_member's_sign": {"agree": 4, "disagree": 0}, "on_each_pair's_order": {"agree": 6, "disagree": 0}, "mean_difference": 0.0175, "mean_absolute_difference_as_percent_of_the_mean_size": 0.6, "mean_absolute_difference_in_changes_between_members_as_percent_of_their_mean_size": 2.6}, "PBEsol against r²SCAN+rVV10": {"on_each_member's_sign": {"agree": 4, "disagree": 0}, "on_each_pair's_order": {"agree": 6, "disagree": 0}, "mean_difference": -0.355, "mean_absolute_difference_as_percent_of_the_mean_size": 12.1, "mean_absolute_difference_in_changes_between_members_as_percent_of_their_mean_size": 14.7}, "LDA against r²SCAN+rVV10": {"on_each_member's_sign": {"agree": 4, "disagree": 0}, "on_each_pair's_order": {"agree": 6, "disagree": 0}, "mean_difference": -0.372, "mean_absolute_difference_as_percent_of_the_mean_size": 12.7, "mean_absolute_difference_in_changes_between_members_as_percent_of_their_mean_size": 18.7}, "HSE06 against r²SCAN+rVV10": {"on_each_member's_sign": {"agree": 4, "disagree": 0}, "on_each_pair's_order": {"agree": 6, "disagree": 0}, "mean_difference": 0.908, "mean_absolute_difference_as_percent_of_the_mean_size": 31.0, "mean_absolute_difference_in_changes_between_members_as_percent_of_their_mean_size": 6.7}}}, {"quantity": "the barrier to uniform reversal by the layered hexagonal structure, in meV per formula unit", "methods_and_checks": ["DFT, from structures that the learned potential PET-MAD proposed. Each semilocal functional has its own relaxations, and any other method is a single point on those of r²SCAN+rVV10. A barrier is its top over the starting state, so it leaves out the larger climb from any lower structure on the way. Barriers have no measured values. The nearest checks against measurements follow, for r²SCAN+rVV10. The steepest slope of a uniform reversal's energy against its polarisation, in stress-free cells, against alloy films' coercive fields: 4.0 times as large on 9 values (mark 50%). This missed our marks. In clamped AlScN it's 6 times. Films switch by nuclei and moving walls. That slope's relative changes, against those of coercive fields: the changes are 39% off; 12 of 14 go the right way. This met our marks."], "members": [{"member": "n = 0 (Al32Sc16N48)", "r²SCAN+rVV10": 81.8, "r²SCAN": 91.2, "PBEsol": 52.7, "LDA": 46.0, "HSE06": 80.3}, {"member": "n = 1 (Al30Sc16TiCaN48)", "r²SCAN+rVV10": 76.1, "r²SCAN": 85.1, "PBEsol": 50.0, "LDA": 43.4, "HSE06": 75.4}, {"member": "n = 2 (Al28Sc16Ti2Ca2N48)", "note": "Its own record lists a doubt. The free path reaches the same state as the route by the layered hexagonal structure over a lower top whose rows are also in step, so that band's barrier may be only an upper bound. The rest of the free path needn't be uniform, though.", "r²SCAN": 75.7, "PBEsol": 43.9, "LDA": 37.2, "HSE06": 67.3}, {"member": "n = 4 (Al24Sc16Ti4Ca4N48)", "note": "Its own record lists a doubt. In LDA, the reversed state of the route by the layered hexagonal structure flattened into the non-polar layered structure.", "r²SCAN+rVV10": 58.3, "r²SCAN": 67.8, "PBEsol": 32.8, "HSE06": 59.8}]}, {"quantity": "the barrier on the lowest free path found, in meV per formula unit", "methods_and_checks": ["DFT, from structures that the learned potential PET-MAD proposed. Each semilocal functional has its own relaxations, and any other method is a single point on those of r²SCAN+rVV10. A barrier is its top over the starting state, so it leaves out the larger climb from any lower structure on the way. On a free path the rows of atoms needn't reverse in step, so its barrier depends on the cell's size. The main method is r²SCAN+rVV10. The other methods have only the saddle that is highest in the main one. Barriers have no measured values. The nearest checks against measurements follow, for r²SCAN+rVV10. The steepest slope of a uniform reversal's energy against its polarisation, in stress-free cells, against alloy films' coercive fields: 4.0 times as large on 9 values (mark 50%). This missed our marks. In clamped AlScN it's 6 times. Films switch by nuclei and moving walls. That slope's relative changes, against those of coercive fields: the changes are 39% off; 12 of 14 go the right way. This met our marks."], "members": [{"member": "n = 0 (Al32Sc16N48)", "r²SCAN+rVV10": 60.0, "r²SCAN": 58.1, "PBEsol": 56.9, "HSE06": 56.9}, {"member": "n = 1 (Al30Sc16TiCaN48)", "note": "Its own record lists a doubt. In PBEsol and LDA no saddle was found near the free path's top, so it has no value there.", "r²SCAN+rVV10": 65.8, "r²SCAN": 76.2, "HSE06": 64.9}, {"member": "n = 2 (Al28Sc16Ti2Ca2N48)", "note": "Its rows are in step at its top. Its own record lists a doubt. In PBEsol and LDA no saddle was found near the free path's top, so it has no value there.", "r²SCAN+rVV10": 54.2, "r²SCAN": 64.6, "HSE06": 54.3}, {"member": "n = 4 (Al24Sc16Ti4Ca4N48)", "note": "Its own record lists a doubt. In LDA no saddle was found near the free path's top, so it has no value there.", "r²SCAN+rVV10": 47.9, "r²SCAN": 56.2, "PBEsol": 22.3, "HSE06": 49.3}]}, {"quantity": "the polarisation that reverses by the layered hexagonal structure, in μC/cm²", "methods_and_checks": ["DFT, from structures that the learned potential PET-MAD proposed. Each semilocal functional has its own relaxations, and any other method is a single point on those of r²SCAN+rVV10. The nearest checks against measurements follow, for r²SCAN+rVV10. The polarisation, against the remanent one of AlScN, AlBN, AlYN, AlGdN, GaScN and ZnMgO films: 7% off on 15 values (mark 10%); the changes are 37% off; 6 of 6 go the right way. This met our marks."], "members": [{"member": "n = 0 (Al32Sc16N48)", "r²SCAN+rVV10": 110.5, "r²SCAN": 111.3, "PBEsol": 108.4, "LDA": 108.6}, {"member": "n = 1 (Al30Sc16TiCaN48)", "r²SCAN+rVV10": 107.8, "r²SCAN": 108.8, "PBEsol": 105.6, "LDA": 105.3}, {"member": "n = 2 (Al28Sc16Ti2Ca2N48)", "r²SCAN+rVV10": 106.2, "r²SCAN": 107.3, "PBEsol": 103.6, "LDA": 103.0}, {"member": "n = 4 (Al24Sc16Ti4Ca4N48)", "note": "Its own record lists a doubt. In LDA, the reversed state of the route by the layered hexagonal structure flattened into the non-polar layered structure.", "r²SCAN+rVV10": 97.2, "r²SCAN": 99.2, "PBEsol": 91.6}], "agreement": {"margin": 0.3, "all methods": {"on_each_member's_sign": {"agree": 4, "disagree": 0}, "on_each_pair's_order": {"agree": 6, "disagree": 0}}, "r²SCAN against r²SCAN+rVV10": {"on_each_member's_sign": {"agree": 4, "disagree": 0}, "on_each_pair's_order": {"agree": 6, "disagree": 0}, "mean_difference": 1.22, "mean_absolute_difference_as_percent_of_the_mean_size": 1.2, "mean_absolute_difference_in_changes_between_members_as_percent_of_their_mean_size": 8.9}, "PBEsol against r²SCAN+rVV10": {"on_each_member's_sign": {"agree": 4, "disagree": 0}, "on_each_pair's_order": {"agree": 6, "disagree": 0}, "mean_difference": -3.13, "mean_absolute_difference_as_percent_of_the_mean_size": 3.0, "mean_absolute_difference_in_changes_between_members_as_percent_of_their_mean_size": 26.3}, "LDA against r²SCAN+rVV10": {"on_each_member's_sign": {"agree": 3, "disagree": 0}, "on_each_pair's_order": {"agree": 3, "disagree": 0}, "mean_difference": -2.53, "mean_absolute_difference_as_percent_of_the_mean_size": 2.3, "mean_absolute_difference_in_changes_between_members_as_percent_of_their_mean_size": 30.2}}}]}